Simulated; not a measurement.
{"formula": "HfB2", "space_group": "P6/mmm", "property": "surface energy and work function", "of": {"face": "(0 0 0 1)", "terminations": ["Hf, with 2 B at 1.74 Å beneath it as cut", "2 B, with Hf at 1.74 Å beneath it as cut"]}, "method": {"name": "r²SCAN on a slab", "program": "dft", "known_error": "In our r²SCAN tests, work functions were 0.2 eV too low on average and up to 0.7 (37 faces of 16 crystals), and five elements' mean surface energies within 21% of measurement; compounds' are untested."}, "notes": ["The surface stress is rough: in our test on one face of a metal, it went from 0.8 to 1.9 N/m with the mesh and the thickness.", "The cut breaks 70.4 Hf–B (2.51 Å) and 11.7 Hf–Hf (3.48 Å) bonds per nm², for the two new faces together.", "The slab's two sides differ, so its energy and stress are their means, and any pair of numbers is in the order of the terminations.", "The slab is bare and stoichiometric. A learned potential (PET-OMat) chose its cut and starting positions, from which r²SCAN relaxed it, with its middle held. A reconstruction may have been missed, and no other thickness was tried.", "The values leave out spin–orbit coupling."], "structure": {"cell": {"a": 3.136, "c": 3.479}, "sites": [["Hf", "1a", 0, 0, 0], ["B", "2d", "1/3", "2/3", 0.5]], "relaxed_in": "r²SCAN", "starting_structure": "a measured one from the Crystallography Open Database", "slab": {"atoms": 12, "thickness_A": 13.9, "surface_cell": {"a": 3.14, "b": 3.14, "gamma": 120.0}}}, "values": {"mean_surface_energy_J_per_m2": 4.13, "work_function_eV": [4.73, 6.17], "mean_tensile_surface_stress_averaged_over_directions_N_per_m": 0.8, "outer_atoms_move_out_from_slab_middle_A": [{"Hf": -0.05}, {"B": -0.08}]}, "measured": ["Measured on HfB2 (P6/mmm): work function 3.5 eV (thermionic emission).", "Measured on HfB2 (P6/mmm): work function 3.6 eV (298 K).", "Measured on HfB2 (P6/mmm): work function 3.83 eV.", "Measured on HfB2 (P6/mmm): work function 3.85 eV."], "ground_state": {"method": "r²SCAN", "program": "dft", "energy_above_hull_meV_per_atom": 0, "magnetic_order": "none"}, "run_times": {"this_property": ["The learned potential PET-OMat, first guess at the structure, which DFT may not use (3 atoms): 7 s on 4 vCPUs (Intel Xeon).", "The learned potential PET-OMat, screening and relaxations of candidate slabs, 3 runs (at most 112 atoms): from 23 s (1 face) to 84 s (12 faces) on 16 vCPUs (AMD EPYC), summing to 2.2 min.", "r²SCAN relaxation in a fixed cell, 2 runs (cell with vacuum, 5 steps): 52 s (21 atoms, 144 k-points) and 1.9 min (36 atoms, 72 k-points) on 16 vCPUs (AMD EPYC).", "r²SCAN relaxation in a fixed cell (12 atoms, 144 k-points, cell with vacuum, 4 steps): 39 s on 4 vCPUs (AMD EPYC).", "r²SCAN single point, 2 runs (cell with vacuum): 23 s (21 atoms, 324 k-points) and 56 s (36 atoms, 144 k-points) on 16 vCPUs (AMD EPYC).", "r²SCAN single point, 4 runs: from 13 s (3 atoms, 6,156 k-points) to 85 s (6 atoms, 3,456 k-points) on 4 vCPUs, summing to 3.1 min.", "Together these used 1.9 vCPU-hours.", "These runs were for 3 cuts of its faces together."]}}